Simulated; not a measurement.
{"formula": "BaMgIn2", "space_group": "R-3m", "property": "relaxed structure and formation energy", "method": {"name": "r²SCAN", "program": "dft", "known_error": "On alloys and other crystals with few anions or none in our tests, it missed measured formation enthalpies by 0.05 eV per atom and volumes by 1.5% on average. Its competing phases and elements may have used any of our builds. Put on one zero, their energies agreed within 0.13 meV per atom in nine of ten, but about one magnetic run in fifty ended in another state."}, "notes": ["A learned potential took the relaxation's first steps, and DFT finished it. No distortion of lower symmetry was looked for, except any that an order of spins or orbitals brings, so the crystal may be unstable against one.", "The hull is built from a list of measured and predicted phases of these elements, in the same method. Most of those were relaxed by a learned potential and then loosely by DFT, which in a few left the potential's cell as it was.", "The states at the Fermi level are averaged over about 0.1 eV.", "The formation energy is relative to bcc Ba, hcp Mg and tetragonal In.", "Our list of phases has no other structure of this formula, so none was compared."], "values": {"formation_energy_eV_per_atom": -0.427, "energy_above_hull_meV_per_atom": 82, "cohesive_energy_eV_per_atom": 2.56, "band_gap_eV": 0.0, "states_at_fermi_level_per_eV_per_atom": 0.51, "unenhanced_sommerfeld_coefficient_mJ_per_K2_per_mol_of_atoms": 1.19, "density_g_per_cm3": 4.94, "volume_Å3_per_atom": 32.88, "magnetic_order": "none", "dimensions_of_bonding": 3, "is_polar": false, "nearest_neighbours_Å": {"Mg–In": 2.96, "Ba–In": 3.65}, "neighbours": {"Ba": "8 In (6 at 3.65 and 2 at 3.98 Å) and 6 Mg at 4.23 Å", "Mg": "6 In at 2.96 Å and 6 Ba at 4.23 Å [distorted icosahedron]", "In": "3 Mg at 2.96 Å, 3 In at 3.30 Å and 4 Ba (3 at 3.65 and 1 at 3.98 Å)"}, "lowest_mixture_of_other_formulas": [{"formula": "BaMg2In2", "space_group": "I4/mmm", "share_of_atoms": 0.625, "formation_energy_eV_per_atom": -0.421, "structure_is_from": "the Materials Project"}, {"formula": "BaIn2", "space_group": "Imma", "share_of_atoms": 0.375, "formation_energy_eV_per_atom": -0.655, "structure_is_from": "the Materials Project"}], "energy_above_that_mixture_meV_per_atom": 82}, "structure": {"cell": {"a": 4.92, "c": 18.821}, "sites": [["Ba", "3a", 0, 0, 0], ["Mg", "3b", 0, 0, 0.5], ["In", "6c", 0, 0, 0.2115]], "relaxed_in": "r²SCAN", "before_relaxation": {"source": "a calculated one from the Alexandria database", "space_group": "R-3m", "cell": {"a": 4.984, "c": 18.525}, "sites": [["Ba", "3a", 0, 0, 0], ["Mg", "3b", 0, 0, 0.5], ["In", "6c", 0, 0, 0.2131]]}}, "notes_on_the_results": {"notes": ["No moments survive from a start with parallel spins."]}, "run_times": {"relaxation_and_ground_state": ["The learned potential PET-MAD, first guess at the structure, which DFT may not use (4 atoms): 11 s on 4 vCPUs (AMD EPYC).", "r²SCAN single point, 3 runs (4 atoms): from 4 s (245 k-points, light settings) to 7 s (108 k-points, spin-polarised) on 4 vCPUs (AMD EPYC), summing to 16 s.", "r²SCAN relaxation (4 atoms, 320 k-points, 5 steps): 10 s on 4 vCPUs (AMD EPYC).", "r²SCAN relaxation (4 atoms, 2,000 k-points, 5 steps): 13 s on 16 vCPUs (Intel Xeon).", "r²SCAN single point with band energies (4 atoms, 320 k-points, bands at 168 k-points): 10 s on 4 vCPUs (AMD EPYC).", "Together these used 6.6 vCPU-minutes."]}}